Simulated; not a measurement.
{"formula": "Gd2CBr2", "space_group": "P-3m1", "property": "magnetocrystalline anisotropy and orbital moments", "method": {"name": "r²SCAN with spin–orbit coupling, in the projected form, by second variation, and then self-consistently", "program": "dft", "known_error": "On insulators of Gd and Eu in our tests, the results that passed our checks missed the measured anisotropy by up to 0.4 meV for each such atom. r²SCAN has no unique form for spins that can tilt. On 60 random magnets with small cells, in the DFT code but with older PAW data and coarser k-meshes, the spin–orbit part in its multicollinear form, which we trust less, differed from the projected form's by a median of 21%, and had the other sign for 6."}, "notes": ["These values belong to the calculated collinear order, which may well not be the real one, and another order would have others.", "A half-filled f shell has next to no orbital moment, so its own anisotropy is small. In our tests on gadolinium and on compounds of it and of europium, the results that passed our checks missed the measured anisotropy by up to 0.4 meV for each such atom in insulators, in r²SCAN, and by up to 1.8 in metals, in PBEsol.", "The anisotropy is for 0 K, and includes the dipolar energy. We haven't tested the orbital moments against measurements.", "The remaining notes are on the crystal's structure and ground state.", "r²SCAN+rVV10 can choose the wrong magnetic order, or give one to a crystal that really has none."], "caution": "Some of these results are doubtful; see the notes after them.", "structure": {"cell": {"a": 3.794, "c": 9.787}, "sites": [["Gd", "2d", "1/3", "2/3", 0.1387], ["C", "1a", 0, 0, 0], ["Br", "2d", "1/3", "2/3", 0.6635]], "relaxed_in": "r²SCAN+rVV10", "starting_structure": "a calculated one from the Alexandria database"}, "values": {"anisotropy_constant_MJ_per_m3": -0.58, "anisotropy_energy_meV_per_magnetic_atom": -0.22, "easy_plane_at_right_angles_to": "c", "direction_is_clear_of_the_known_error": false, "spin_magnetisation_T": 1.34, "orbital_moments_μB": {"spins along c": {"Gd": 0.009}, "spins along a": {"Gd": 0.01}}}, "ground_state": {"method": "r²SCAN+rVV10", "program": "dft", "energy_above_hull_meV_per_atom": 15, "magnetic_order": "ferromagnetic", "kind_of_order_is_decided_in_this_method": false}, "notes_on_the_results": {"notes": ["Spin–orbit coupling is added to the collinear state by second variation, and then self-consistently. In r²SCAN the spin moments within atomic spheres are Gd 6.95, C −0.19 μB. Without spin–orbit coupling, and on a rough k-mesh, the gap is about 0.6 eV. With the coupling, the narrowest in the self-consistent runs is 0.54 eV.", "The spins come out lying in the plane at right angles to c. Along c they cost 0.221 meV per magnetic atom more, so K = −0.58 MJ/m³. K is less than semilocal functionals can miss by for half-filled f shells, so which direction is easier isn't settled.", "In meV per magnetic atom, the energy along a less that along c is made of −0.065 from spin–orbit coupling in second variation, −0.001 from making it self-consistent and −0.155 from the dipolar fields between the atoms (without a sample's shape). Half the change in each element's spin–orbit energy is Gd −0.050, C +0.001, Br −0.018. That splits what two elements cause together equally between them, and would add up to the first part if second order were exact.", "Orbital moments are means over a site's atoms, projected on orthogonalised (Löwdin) atomic orbitals, in second variation, and positive where parallel to the atom's spin.", "The anisotropy field 2|K|/M would be 1.09 T, but no field, magnetic hardness or energy product is given as a value, since K's sign isn't settled.", "The dipolar part is summed over the spin density of the run without spin–orbit coupling. It leaves out each atom's field on itself, taking an atom to be all the points that lie nearest to it.", "In its projected form, r²SCAN sees the spin density only along the direction that is being tested, so a tilt of the spins away from that direction has no exchange field.", "The finest k-mesh has 1,152 points, with a smearing of 0.05 eV. The directions are compared by their free energies at that smearing. The PAW data and the cutoff, of 429 eV, are the defaults of the DFT code.", "The remaining notes are on the crystal's structure and ground state.", "The magnetic order is undecided, since the lowest states are too close to rank with confidence.", "The gap depends on the order: in r²SCAN+rVV10 and on the same k-points, another state, with opposed spins and no net moment, has a gap that is 0.44 eV wider.", "At its size, the gap in r²SCAN+rVV10 is typically 20 to 40% too narrow, by our tests, and can be under half the real one."]}, "run_times": {"this_property": ["r²SCAN single point (5 atoms, 144 k-points, spin-polarised): 10 s on 8 vCPUs (Intel Xeon).", "NumPy and SciPy, dipolar sum over the spin density: 3 s on 8 vCPUs (Intel Xeon).", "r²SCAN single point with force-theorem magnetic anisotropy, continued from the converged state (5 atoms, 144 k-points, 1,152-point k-mesh for the non-self-consistent bands, spin-polarised): 33 s on 8 vCPUs (Intel Xeon).", "r²SCAN+SOC single point, 2 runs (5 atoms, 1,152 k-points, non-collinear): 33 to 86 s each on 8 vCPUs (Intel Xeon).", "Together these used 22 vCPU-minutes."]}}